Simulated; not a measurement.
{"formula": "LaVO3", "space_group": "P2_1/c", "property": "barrier to an ion's migration", "of": {"ion": "La", "charge": 3, "mechanism": "vacancy", "path": "the easiest that leads in all three directions"}, "method": {"name": "r²SCAN+U (U = 1 eV on V) in a supercell, on paths from nudged elastic bands in the learned potential PET-OMat", "program": "The DFT code, with UPET 0.3.1 and ASE 3.30 for the paths", "known_error": ""}, "notes": ["The barrier is the least energy, above the lowest form of one isolated vacancy, at which the hops that were found join into one network in three directions. The energy to make the vacancy, its binding to other defects, and zero-point motion are left out.", "The supercell has 80 atoms and repeats every 11.0 Å, with the crystal's lattice held. The vacancy is made by removing La³⁺, against a uniform background charge, so no polaron goes with it. A real vacancy may take a lower charge than that.", "The potential's own figures and the size corrections come from structures that the learned potential PET-OMat relaxed and DFT didn't. The potential was trained on PBE, and has no notion of charge.", "Each energy has its own size correction, for the strain between the defect and its periodic copies, which the potential finds in a cell of 320 atoms. By a sum over point charges, the charge's interaction with its copies makes the barrier too high by about 2.0 eV divided by the static permittivity, which wasn't calculated.", "The search follows a limited number of forms and hops, and can miss a lower path.", "Fixed settings of the search for hops, unless a run says otherwise: BFGS relaxes the defect's forms to 0.015 eV/Å or for 150 steps, whichever comes first. Each hop is first relaxed halfway along, in up to 5 of the roomiest ways past the atoms in between. Only hops that may bear on a barrier, and a few more, get a band, by one of those ways. Another way gets one only if its middle lies below that band's top, so a lower way can be missed. A band starts with 5 to 9 images between its ends, and has springs of 1 eV/Å² and the improved tangent. FIRE moves it to 0.3 eV/Å or for 25 steps, and then, with its top image climbing and looser limits for the others, to 0.04 eV/Å or for 80 steps. A band that passes a resting place is split there. A top image that hasn't settled is then moved on its own, by BFGS. A hop is given up if its ends relax to other places, if over 0.12 eV/Å is left on its top image, or if an atom jumps over 2.2 Å between images. In a larger cell BFGS relaxes each form and saddle to 0.01 eV/Å or for 110 steps, with a saddle kept from moving along its unstable mode, or along its band if none is found. It counts as lost there if its fastest atom's distance to one of its 4 nearest neighbours changes by over 0.3 Å. Any band still running 120 minutes into the search is stopped, and so is any relaxation at 180 minutes.", "Fixed settings of the denser bands in PET-OMat: up to 12 hops that still have no saddle, and may decide the easiest path or the barrier that was asked for, get such bands from two starts, and keep the lower. Those have 7 to 35 images between their ends, whatever number the run has set, and springs of 5 eV/Å². FIRE moves them whole for up to 250 steps, and only then do their top images climb, by BFGS. They are given up 220 minutes into the search, and in this potential the search's other two limits on time are 180 minutes longer than usual.", "Fixed settings of DFT's correction of a hop: it takes up to 10 quasi-Newton steps, which start from the potential's force constants and move no atom over 0.2 Å. They end once the next is predicted to change the energy by under 0.02 eV, or 0.06 after the last that is allowed, and that change is added. A saddle whose first forces reach 0.15 eV/Å (rms) is also tested by a step off it, if any step is left.", "The remaining notes are on the crystal's structure and ground state.", "In our tests on oxides, the gap in r²SCAN with a U missed measured ones by 0.5 eV on average, and was about as often too wide as too narrow.", "r²SCAN+U can choose the wrong magnetic order, or give one to a crystal that really has none.", "With a U, an order of the d orbitals can distort a crystal far more than it really does."], "caution": "Some of these results are doubtful; see the notes after them.", "values": {"barrier_in_all_three_directions_eV": 3.23, "hops_calculated_in_DFT": [{"between": "two La sites", "length_Å": 3.94, "direction": "along ⟨110⟩", "saddle_above_the_lowest_form_eV": 2.9}, {"between": "two La sites", "length_Å": 3.88, "direction": "along ⟨110⟩", "saddle_above_the_lowest_form_eV": 3.09}, {"between": "two La sites", "length_Å": 3.98, "saddle_above_the_lowest_form_eV": 3.23}, {"between": "two La sites", "length_Å": 3.99, "saddle_above_the_lowest_form_eV": 3.27}], "neighbours_of_the_moving_ion": {"at_the_limiting_saddle": "4 O at 2.27 to 2.33 Å and 4 V at 2.93 Å", "nearest_other_atom_there": "O at 3.07 Å", "nearest_O_there_had_they_not_moved": "1.75 to 2.24 Å", "nearest_O_when_it_is_on_its_lattice_site": "6 at 2.39 to 2.66 Å"}, "size_correction_in_the_barrier_eV": -0.18, "by_the_learned_potential_alone": {"barrier_in_all_three_directions_eV": 3.16, "energies_along_the_limiting_hop_without_size_correction_eV": [0.0, 0.36, 1.28, 2.53, 3.34, 2.57, 1.33, 0.38, 0.0], "limiting_hop_bows_by_Å": 0.1}}, "structure": {"cell": {"a": 5.558, "b": 5.501, "c": 9.679, "beta": 124.84}, "sites": [["La", "4e", 0.2464, 0.0289, 0.7505], ["V", "2a", 0, 0, 0], ["V", "2d", 0.5, 0, 0.5], ["O", "4e", 0.1757, 0.2186, 0.4593], ["O", "4e", 0.2363, 0.7179, 0.4581], ["O", "4e", 0.3293, 0.0133, 0.2534]], "relaxed_in": "r²SCAN+U (U = 1 eV on V)", "starting_structure": "a measured one from the Crystallography Open Database"}, "ground_state": {"method": "r²SCAN+U", "program": "dft", "energy_above_hull_meV_per_atom": 0, "magnetic_order": "antiferromagnetic"}, "notes_on_the_results": {"notes": ["The supercell's net moment is 0.0 μB with the vacancy at rest, and 0.0 at the saddle. Each was started from one pattern of spins, and other states of the spins or orbitals, which weren't searched, could shift the barrier.", "On the potential's vacancy and saddle, r²SCAN+U found forces of 0.25 eV/Å (rms). Relaxing them in r²SCAN+U moved atoms by up to 0.08 Å. That took 4 steps for the vacancy and 3 steps for the saddle.", "The easiest path, which crosses the crystal along b, takes 2.90 eV, by a calculation that rests partly on structures which only the potential relaxed.", "The potential's own barrier is rough, as any over 3 eV is, since a potential learns few cells that are so squeezed. To the potential this lattice is squeezed, with a mean pressure of 6.6 GPa, which can shift its own values. PET-OMat learned the oxides and fluorides of V with a Hubbard U. PET-OMat takes no spins as input, and learned mostly from parallel ones.", "In the supercell the potential has 3.19 eV for the saddle that limits its own easiest path, and on the same structures, with no atom moved, a second potential, MACE-MPA-0, has 3.04 eV.", "The remaining notes are on the crystal's structure and ground state.", "The crystal's structure is within 0.1 Å of space group Pnma.", "The crystal's relaxation began in space group Pnma with 20 atoms in the primitive cell, and didn't keep that symmetry.", "The lowest calculated mixture of competing phases rests on the fitted energy of V, with which that metal's compounds are usually off by 0.1 eV for each of its atoms, and seldom by over 0.3. Alloys and other metal-rich compounds of V are left out in r²SCAN+U, and one of them might lower the mixture."]}, "run_times": {"this_property": ["The learned potential PET-OMat, relaxations and nudged elastic bands for a vacancy's hops, then single points of the smaller cell in MACE-MPA-0 (79 atoms, at least 4 paths, minima and saddles relaxed again with 319 atoms): 4.8 min on 16 vCPUs (AMD EPYC).", "The learned potential PET-OMat, finite-difference Hessian to precondition DFT's steps, 5 runs (79 atoms): 45 to 57 s each on 4 vCPUs (AMD EPYC), summing to 4.4 min.", "r²SCAN+U single point, 30 runs (79 atoms, 1 k-point, spin-polarised, charged cell): 76 s to 3.1 min each on 4 vCPUs (AMD EPYC), summing to 58 min.", "Together these used 5.4 vCPU-hours."]}}